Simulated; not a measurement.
{"step": "Ni(PF3)* → Ni* + PF3*", "face": "NiSi₂(111)", "about": "Part of a network of reactions for the thermal atomic layer deposition of NiSi2 on itself. The slab was cut from the crystal at rev-vdW-DF2's lattice (a = 5.437 Å), and is 10.9 Å thick, with its lowest 50% of atoms held and Si outermost. In rev-vdW-DF2 it had the lowest surface energy of 18 endings of 9 low-index faces that aren't polar, each in its smallest cell, at chemical potentials midway between those of the film's equilibria with its two neighbouring solids. In rev-vdW-DF2's tests of this slab with Cl, CO and an adatom, a finer k-mesh than the energies' moved an energy of adsorption by up to 0.02 eV (2.5%), a wider cell (where the site was the same) by 0.009 eV (1.1%), and more held layers by 0.01 eV (1.2%), where the percentages are of those energies' mean size.", "method": "Plane-wave PAW DFT in our DFT code. rev-vdW-DF2 made the structures and vibrations, from starts that learned potentials proposed, and r²SCAN+rVV10, optB88-vdW and RPBE are single points on those structures. optB88-vdW is close kin to rev-vdW-DF2, so their agreement shows little, and RPBE has no dispersion, so it binds large fragments too weakly. A star marks what is adsorbed. Each fragment is alone in its cell on a clean face, where a film that grows is crowded and rough. Energies are electronic, with no zero-point energy unless they say so. The slab is Ni36Si72, with its lowest 54 atoms held, in a cell of 1.15 nm² by 32.5 Å, with a dipole correction. Its k-mesh is 2×2 shifted for structures and 3×3 shifted for energies, which are extrapolated from a Gaussian smearing of 0.2 eV. Each energy had a search for lower electronic states. rev-vdW-DF2's also tested for a magnet, and the other methods have spin only where it found one. Wavenumbers are with the slab held still, so by the reduced mass the stretch of a bond to one of its atoms is too low, by up to about half where that atom is much the lighter. Reactants and products are each at their lowest found, and apart, from runs that aren't among those timed here. Atoms count as bonded within 1.22 times the sum of their covalent radii plus 0.1 Å, and hollows of different stacking aren't told apart.", "search": "The learned potential PET-MAD began 18 scans and 40 guesses with the bonds half made, and refined the lowest, which it also tried at 24 other places. Another learned potential climbed from 32 copies of the lowest tops. DFT tried 3 of the lowest paths, and a lower one may exist. Moves between sites and conformers are taken to be faster than the step. One calculator jumped between all these structures, which is the likely cause of any warning on its trajectory's energy.", "known_errors": ["Against 15 barriers of small molecules on Ru, Rh, Ir and NiAl, derived from measurements (three are those of functionals that match molecular beams, one of them RPBE), the mean absolute error was 0.41 eV (46% of the mean size) in rev-vdW-DF2, 0.50 (55%) in r²SCAN+rVV10, 0.35 (39%) in optB88-vdW and 0.16 (18%) in RPBE. On average rev-vdW-DF2 put the 7 from the gas 0.56 eV (77%) too low, the 5 splittings on the surface 0.29 eV (31%) too low and the 3 recombinations 0.28 eV (22%) too high. In rev-vdW-DF2, 29 differences between them of over 0.2 eV (0.87 on average) were 58% off, and 86% had the right sign. So rev-vdW-DF2 missed our pass mark (0.2 eV and 25%, with differences under 50% off and 85% right in sign). RPBE met it. Trends between faces are barely tested. No measured case had a halogen, a precursor or a large ligand, or was on Mo or a silicide.", "In all 26 whole reactions that were checked against tabulated enthalpies (of metal halides, carbonyls and RuO₄), all four methods put the way from the gaseous precursor to the film too far uphill, by a mean 1.6 to 1.9 eV a molecule (47% to 57% of the mean size). Their spread doesn't show this error, and how it's shared among the steps is unknown.", "A random 162 steps were searched again on PET-MAD alone, about three times as hard and from another seed. In rev-vdW-DF2 its top was over 0.1 eV lower (about 14% of a typical barrier) in 24, and that much higher in 11. Only 10 of the lower ones were converged saddles that lead to the products, and those were at most 0.5 eV lower.", "As a test of the program alone, VASP made r²SCAN+rVV10 single points on the same structures for 1099 steps of smaller fragments without spin. Its barriers differed from our DFT code's by a mean 0.004 eV (0.6% of their mean size), and by at most 0.03."], "outcome": "The top is a saddle that was converged on DFT's forces, with a negative curvature along its mode. DFT relaxations from its two sides gave the structures before and after it. Those could stop at 0.05 eV/Å, so either may be a shelf and no true minimum.", "top_above_the_reactants_eV": {"rev-vdW-DF2": 1.18, "r²SCAN+rVV10": 1.42, "optB88-vdW": 1.12, "RPBE": 1.03, "range": "0.39 eV, 33% of their mean size (0.30 eV without RPBE)"}, "reaction_energy_eV": {"rev-vdW-DF2": 1.06, "r²SCAN+rVV10": 1.3, "optB88-vdW": 1.0, "RPBE": 1.09, "range": "0.30 eV, 27% of their mean size (0.30 eV without RPBE)", "signs": "agree"}, "rates": {"about": "By transition-state theory, at kT/h over the highest in free energy of the top and the two sides, with no tunnelling, diffusion or count of equivalent paths. Where two fragments meet, a constant is per site, and is to be multiplied by both coverages. The adsorbate's atoms vibrate harmonically on a rigid slab, with imaginary modes and those under 50 cm⁻¹ raised to that, which understates the entropy of what is loosely bound.", "°C": [200, 300, 400], "forward": {"rev-vdW-DF2_zero_point_change_to_the_top_eV": -0.04, "rev-vdW-DF2_prefactor_over_the_top_at_300_°C_per_s": "3.6e+13", "log10_rate_constant_per_s": {"rev-vdW-DF2": [1.4, 3.5, 5.1], "r²SCAN+rVV10": [-1.2, 1.4, 3.3], "optB88-vdW": [2.0, 4.1, 5.5], "RPBE": [2.6, 4.7, 6.1], "range": [3.8, 3.3, 2.8], "range_without_RPBE": [3.2, 2.7, 2.2]}}, "backward": {"rev-vdW-DF2_zero_point_change_to_the_top_eV": -0.01, "rev-vdW-DF2_prefactor_over_the_top_at_300_°C_per_s": "4.9e+12", "log10_rate_constant_per_s": {"rev-vdW-DF2": [11.5, 11.7, 11.8], "r²SCAN+rVV10": [11.5, 11.7, 11.9], "optB88-vdW": [11.5, 11.7, 11.9], "RPBE": [13.0, 13.1, 13.1], "range": [1.5, 1.4, 1.3], "range_without_RPBE": [0.0, 0.0, 0.1]}}}, "in_rev-vdW-DF2": {"apart": {"Ni(PF3)*": "Ni to 3 Ni and 4 Si", "Ni*": "Ni to 3 Ni and 4 Si", "PF3*": "no bond to the slab"}, "along_the_path": {"before": {"eV_against_the_top_on_the_structures_mesh": -1.16, "parting_Ni1–P3_Å": 2.09, "bonded": "Ni to 3 Ni and 4 Si"}, "top": {"eV_against_the_top_on_the_structures_mesh": 0.0, "parting_Ni1–P3_Å": 3.63, "bonded": "Ni to 3 Ni and 4 Si"}, "after": {"eV_against_the_top_on_the_structures_mesh": -0.01, "parting_Ni1–P3_Å": 3.83, "bonded": "Ni to 3 Ni and 4 Si"}}, "at_the_top": {"bonds_to_the_slab_Å": {"Ni1–Si(s)": [2.2, 2.3, 2.3, 2.3], "Ni1–Ni(s)": [2.57, 2.58, 2.58]}, "own_bonds_Å": {"F2–P3": 1.59, "P3–F4": 1.6, "P3–F5": 1.59}, "bader_charge_e": -0.33, "bader_charges_e": {"Ni1": -0.28, "F2": -0.79, "P3": 2.34, "F4": -0.81, "F5": -0.8}, "work_function_eV": {"clean": 4.74, "with_it": 4.91}, "d_band_centre_of_the_bonded_atoms_when_clean_eV": -2.67, "largest_move_of_a_slab_atom_Å": 0.19, "wavenumbers_cm-1": "28i 5 22 29 35 50 196 198 214 318 321 446 781 789 813", "structure_Å": "Ni1 0.00 0.00 0.57; F2 -2.36 -1.01 5.07; P3 -1.92 -0.71 3.57; F4 -3.33 -0.19 3.04; F5 -1.26 0.72 3.84; Si(s) 0.00 0.00 -1.63; Ni(s) -1.91 -1.11 -0.75; Ni(s) 1.92 -1.11 -0.74; Ni(s) 0.01 2.22 -0.74; Si(s) 1.95 1.12 0.07; Si(s) 0.00 -2.24 0.07; Si(s) -1.94 1.12 0.06"}}, "notes": ["In RPBE the top lies below the reactants or the products, so the barrier is only the rise to the higher of those."], "run_times": ["a search for a fragment's poses with the learned potential PET-MAD (113 atoms): 965 s on 16 vCPUs (AMD EPYC).", "a search for a step's saddles with the learned potential PET-MAD (113 atoms): 2,604 s on 16 vCPUs (Intel Xeon).", "rev-vdW-DF2 search for a saddle and its ends in our DFT code, with the learned potential PET-MAD choosing the steps, 2 runs (113 atoms): 922 to 3,153 s each on 16 vCPUs (AMD EPYC, Intel Xeon).", "rev-vdW-DF2 relaxation of a slab in our DFT code (108 atoms): 33 s on 16 vCPUs (AMD EPYC).", "rev-vdW-DF2 single point on a slab in our DFT code, with a search for lower electronic states, 3 runs (108 to 113 atoms): 47 to 534 s each on 16 vCPUs (AMD EPYC).", "r²SCAN+rVV10 single point on a slab in our DFT code, with a search for lower electronic states, 2 runs (108 to 113 atoms): 239 to 285 s each on 16 vCPUs (AMD EPYC).", "optB88-vdW single point on a slab in our DFT code, with a search for lower electronic states, 2 runs (108 to 113 atoms): 73 to 104 s each on 16 vCPUs (AMD EPYC).", "RPBE single point on a slab in our DFT code, with a search for lower electronic states, 2 runs (108 to 113 atoms): 42 to 102 s each on 16 vCPUs (AMD EPYC).", "searches for saddles and their ends with a learned potential, and not DFT (113 atoms): 11 s on one shared H100.", "rev-vdW-DF2 force constants of an adsorbate by finite differences in our DFT code (113 atoms): 531 s on 16 vCPUs (AMD EPYC)."]}